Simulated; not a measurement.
{"fragment": "SiH3", "formula": "SiH3", "covered_by": "N(CH3)2*, 5 in the cell, or 4.0 a nm²", "face": "tetragonal MoSi₂(112)", "about": "Part of a network of reactions for the thermal atomic layer deposition of MoSi2 on itself. The slab was cut from the crystal at rev-vdW-DF2's lattice (a = 3.215, c = 7.867 Å), and is 8.3 Å thick, with its lowest 57% of atoms held and Si outermost. In rev-vdW-DF2 it had the lowest surface energy of 19 endings of 9 low-index faces that aren't polar, each in its smallest cell, at chemical potentials midway between those of the film's equilibria with its two neighbouring solids. In rev-vdW-DF2's tests of this slab with Cl, CO and an adatom, a finer k-mesh than the energies' moved an energy of adsorption by up to 0.02 eV (1.8%), a wider cell (where the site was the same) by 0.03 eV (2.3%), and more held layers by 0.09 eV (7.4%), where the percentages are of those energies' mean size. Its outer atoms shift off their symmetric places, in patterns that lie within 0.02 eV a cell of one another. The film is taken to be this form of the crystal, though it may grow in another, or be amorphous.", "method": "Plane-wave PAW DFT in our DFT code. rev-vdW-DF2 made the structures and vibrations, from starts that learned potentials proposed, and r²SCAN+rVV10, optB88-vdW and RPBE are single points on those structures. optB88-vdW is close kin to rev-vdW-DF2, so their agreement shows little. RPBE has no dispersion, so it binds large fragments too weakly, to the slab and to each other. A star marks what is adsorbed. Energies are electronic, with no zero-point energy unless they say so. PET-MAD ran with D3 dispersion. The slab is Mo24Si60, with its lowest 48 atoms held, in a cell of 1.24 nm² by 25 Å, with a dipole correction. Its k-mesh is 2×2 shifted for structures and 3×3 for energies, which are extrapolated from a Gaussian smearing of 0.2 eV. Each energy had a search for lower electronic states. rev-vdW-DF2's also tested for a magnet, and the other methods have spin only where it found one. In a bond or a structure the slab's atoms are marked (s) and the layer's (l), and z is from the slab's highest atom under the layer alone. Atoms count as bonded within 1.22 times the sum of their covalent radii plus 0.1 Å, and hollows of different stacking aren't told apart. Wavenumbers are with the slab held still, so by the reduced mass the stretch of a bond to one of its atoms is too low, by up to about half where that atom is much the lighter. The layer is held still too, so the stretch of a heavy atom's bond to one of its light atoms can be several times too low. The layer's copies are spectators, and whatever the equation names is added to them. Every structure has that same count, which stay whole on the slab but are arranged anew, and its energy is taken against the layer alone, as its own search arranged it, which needn't be the lowest way. What is added can squeeze the spectators into the rest of a small cell, which can cost more than on a wide face at this coverage. Only a metal atom that is added, bare or in a complex, may bond to spectators, and not if one of its ligands is their like. Any other bond to one counts as another species, and so as another step. Whether such a layer would form, or last at a process's temperature, isn't tested here.", "the_layer_alone_in_rev-vdW-DF2": {"copies_by_their_bonds": {"N to 1 Si": 5}}, "known_errors": ["Against 9 binding energies of H, O and small molecules on Ru, Rh and Ir, derived from measurements, the mean absolute error was 0.33 eV (29% of the mean size) in rev-vdW-DF2, 0.49 (43%) in r²SCAN+rVV10, 0.33 (29%) in optB88-vdW and 0.29 (25%) in RPBE. In rev-vdW-DF2, all of them were too strong. RPBE's error is mostly that of NH₃ and two alkanes, which it binds too weakly or not at all. In rev-vdW-DF2, 7 differences between them of over 0.2 eV (0.61 on average) were 25% off, and 100% had the right sign. So rev-vdW-DF2 missed our pass mark (0.2 eV and 25%, with differences under 50% off and 85% right in sign). Trends between faces are barely tested. No measured case had a halogen, a precursor or a large ligand, or was on Mo or a compound.", "That check is of clean faces. Among spectators only two values were checked, water's binding among O on Ru and CO's barrier to burning among O on Rh (with 0.44 of a layer, against the measured 0.5), and the mean absolute error was 0.18 eV (20% of the mean size) in rev-vdW-DF2, 0.33 (37%) in r²SCAN+rVV10, 0.18 (21%) in optB88-vdW and 0.27 (30%) in RPBE. These are too few for a pass.", "A lower arrangement may exist. A fragment that is no step's reactant has seldom had such a start.", "Of 161 random states and tops on covered faces, a search twice as long from another seed found one lower by over 0.1 eV for 29 (18%), by 1.12 eV at most, and only a higher one for 25. It found one for 1 of the 2 that had none.", "In 14 random cases with no spin in the narrower cells, VASP's r²SCAN+rVV10 gave the saddles' heights over their two ends within 0.008 eV of this program's on average (1.0% of their mean size), and 0.04 eV at worst."], "search": "The learned potential PET-MAD relaxed 68 starts, and then 32 changes to the lowest. Some were set aside, as it bonded to a spectator (3 starts); it broke up (2 starts). Another learned potential relaxed the lowest again. DFT relaxed 4 of the proposed structures.", "reaction": "SiH4(g) → SiH3* + 0.5 H2(g)", "its_energy_eV": {"covered": {"rev-vdW-DF2": -0.3, "r²SCAN+rVV10": -0.36, "optB88-vdW": -0.36, "RPBE": 0.51, "range": "0.87 eV, 227% of their mean size (0.06 eV without RPBE)", "signs": "differ, but only by RPBE's"}, "clean": {"rev-vdW-DF2": -0.78, "r²SCAN+rVV10": -0.85, "optB88-vdW": -0.8, "RPBE": -0.51}}, "rise_from_the_clean_face_eV": {"rev-vdW-DF2": 0.49, "r²SCAN+rVV10": 0.49, "optB88-vdW": 0.45, "RPBE": 1.02, "range": "0.57 eV, 93% of their mean size (0.04 eV without RPBE)", "signs": "agree"}, "in_rev-vdW-DF2": {"bonded": "Si to 1 Si", "bonded_on_the_clean_face": "Si to 1 Si", "bonds_to_the_slab_Å": {"Si1–Si(s)": [2.38]}, "own_bonds_Å": {"Si1–H2": 1.49, "Si1–H3": 1.5, "Si1–H4": 1.49}, "bader_charge_e": -0.08, "bader_charges_e": {"Si1": 1.87, "H2": -0.65, "H3": -0.65, "H4": -0.65}, "work_function_eV": {"the_layer_alone": 3.76, "with_it": 3.92}, "wavenumbers_cm-1": "97 128 248 283 466 486 832 903 946 2098 2155 2160", "to_the_nearest_spectators_Å": ["H4–H(l) 2.27", "H2–H(l) 2.35", "Si1–H(l) 2.95"], "structure_Å": "Si1 0.00 0.00 2.28; H2 -1.42 -0.36 2.55; H3 0.84 -0.75 3.27; H4 0.12 1.45 2.61; Si(s) 0.53 -0.34 -0.01; H(l) -1.32 3.07 3.29; H(l) -3.57 0.04 1.70; H(l) 1.95 2.19 2.00"}, "doubts": ["Some of these results are doubtful; see the notes after them."], "notes_on_the_results": {"doubts": ["In rev-vdW-DF2 1 of 4 starts of SiH3* didn't stay as they were. The lowest of those became SiH2* + H*, 1.00 eV below the given state, which may be short-lived."]}, "run_times": ["a search for a fragment's layers with the learned potential PET-MAD (165 atoms): 3,953 s on 16 vCPUs (AMD EPYC).", "anneals by molecular dynamics, and relaxations with a learned potential, and not DFT (129 atoms): 100 s on one shared H100.", "relaxations with a learned potential, and not DFT, 2 runs (129 to 133 atoms): 2 s each on one shared H100.", "rev-vdW-DF2 relaxation of a slab in our DFT code, 9 runs (129 to 133 atoms): 107 to 399 s each on 16 vCPUs (AMD EPYC, Intel Xeon).", "rev-vdW-DF2 single point on a slab in our DFT code, with a search for lower electronic states, 3 runs (129 to 133 atoms): 66 to 264 s each on 16 vCPUs (AMD EPYC, Intel Xeon).", "a search for a fragment's poses with the learned potential PET-MAD (88 atoms): 119 s on 16 vCPUs (AMD EPYC).", "a search for a fragment's poses among spectators with the learned potential PET-MAD (133 atoms): 809 s on 16 vCPUs (AMD EPYC).", "r²SCAN+rVV10 single point on a slab in our DFT code, with a search for lower electronic states, 2 runs (129 to 133 atoms): 128 to 216 s each on 16 vCPUs (AMD EPYC).", "optB88-vdW single point on a slab in our DFT code, with a search for lower electronic states, 2 runs (129 to 133 atoms): 65 to 158 s each on 16 vCPUs (AMD EPYC, Intel Xeon).", "RPBE single point on a slab in our DFT code, with a search for lower electronic states, 2 runs (129 to 133 atoms): 47 to 55 s each on 16 vCPUs (AMD EPYC, Intel Xeon).", "rev-vdW-DF2 force constants of an adsorbate by finite differences in our DFT code (133 atoms): 1,257 s on 16 vCPUs (Intel Xeon)."]}